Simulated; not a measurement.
{"formula": "Au5In2Ge", "space_group": "P1", "property": "electric field gradients and quadrupole couplings", "method": {"name": "r²SCAN", "program": "dft", "known_error": "These runs use's own PAW data, which differ from the ground state's."}, "notes": ["The gradients are for atoms at rest. Vzz is the tensor's principal value of largest size. A coupling is the size of eQVzz/h, for the isotope's tabulated quadrupole moment Q (Stone, IAEA, INDC(NDS)-0833, 2021). A site's number counts its element's sites in the structure's order.", "Spin–orbit coupling is left out, which can move the gradients at and beside Au and In. In our tests it moved some heavy elements' by next to nothing, and Bi's in Bi₂Se₃ by over half."], "caution": "Some of these results are doubtful; see the notes after them.", "structure": {"cell": {"a": 5.468, "b": 5.483, "c": 5.551, "alpha": 98.94, "beta": 100.92, "gamma": 99.83}, "sites": [["Au", "1a", 0, 0, 0], ["Au", "1a", 0.075, 0.1158, 0.5231], ["Au", "1a", 0.5067, 0.1034, 0.9427], ["Au", "1a", 0.6296, 0.7304, 0.5419], ["Au", "1a", 0.9336, 0.4709, 0.8758], ["In", "1a", 0.0894, 0.5981, 0.3987], ["In", "1a", 0.4765, 0.6109, 1.0153], ["Ge", "1a", 0.5395, 0.1747, 0.434]], "relaxed_in": "r²SCAN", "starting_structure": "a calculated one from the Alexandria database"}, "values": {"sites": {"Au1": {"Vzz_1e21_V_per_m2": 1.88, "asymmetry": 0.35, "Vzz_axis": "towards a neighbouring Au", "isotope": "197Au", "quadrupole_coupling_size_MHz": 24.9, "highest_NQR_line_MHz": 12.7}, "Au2": {"Vzz_1e21_V_per_m2": -9.96, "asymmetry": 0.16, "Vzz_axis": "at 52° to its shortest bond (to Ge)", "isotope": "197Au", "quadrupole_coupling_size_MHz": 132, "highest_NQR_line_MHz": 66.1}, "Au3": {"Vzz_1e21_V_per_m2": -7.96, "asymmetry": 0.36, "Vzz_axis": "towards a neighbouring Au", "isotope": "197Au", "quadrupole_coupling_size_MHz": 105, "highest_NQR_line_MHz": 53.7}, "Au4": {"Vzz_1e21_V_per_m2": -10.7, "asymmetry": 0.44, "Vzz_axis": "at 74° to its shortest bond (to Ge)", "isotope": "197Au", "quadrupole_coupling_size_MHz": 142, "highest_NQR_line_MHz": 73.4}, "Au5": {"Vzz_1e21_V_per_m2": -8.69, "asymmetry": 0.24, "Vzz_axis": "towards a neighbouring Au", "isotope": "197Au", "quadrupole_coupling_size_MHz": 115, "highest_NQR_line_MHz": 58.0}, "In1": {"Vzz_1e21_V_per_m2": -3.31, "asymmetry": 0.71, "isotope": "115In", "quadrupole_coupling_size_MHz": 61.7, "highest_NQR_line_MHz": 9.86}, "In2": {"Vzz_1e21_V_per_m2": -4.4, "asymmetry": 0.85, "isotope": "115In", "quadrupole_coupling_size_MHz": 82.1, "highest_NQR_line_MHz": 12.8}, "Ge": {"Vzz_1e21_V_per_m2": -3.54, "asymmetry": 0.93, "isotope": "73Ge", "quadrupole_coupling_size_MHz": 16.8, "highest_NQR_line_MHz": 2.59}}}, "ground_state": {"method": "r²SCAN", "program": "dft", "energy_above_hull_meV_per_atom": 67, "magnetic_order": "none"}, "notes_on_the_results": {"notes": ["At Au1, a coarser mesh of k-points changes the gradient by 12%.", "By Löwdin's projections in the DFT code, Au2's d orbitals hold 9.66 electrons, and dxy + dx²−y² − (dxz + dyz)/2 − dz² is −0.01, with z along the axis of Vzz; Au4's d orbitals hold 9.63 electrons, and dxy + dx²−y² − (dxz + dyz)/2 − dz² is 0.00, with z along the axis of Vzz; Au5's d orbitals hold 9.67 electrons, and dxy + dx²−y² − (dxz + dyz)/2 − dz² is −0.03, with z along the axis of Vzz. These counts move charge from anions to cations, so they compare only between sites with like neighbours, and to about 0.03 electron. A positive imbalance makes Vzz more positive, but uneven p orbitals, which aren't counted, often outweigh it.", "The gradient at Au1, Au2, Au3, Au4 and Au5 is less sure than the known error says. Those of linear gold(I) were 11 to 38% too small, and those of square-planar gold(III) up to 1.9 mm/s off, most of all where the measured one is near zero.", "At In1, In2 and Ge, a coarser mesh of k-points may change the gradient by up to a quarter, or by 0.04 × 10²¹ V/m² where it is small.", "Where the asymmetry is near 1, Vzz's sign and axis say little.", "The remaining notes are on the crystal's structure and ground state.", "The crystal's relaxation moved far from the starting structure."]}, "run_times": {"this_property": ["r²SCAN single point with electric field gradients (8 atoms, 2,970 k-points): 3.8 min on 16 vCPUs (Intel Xeon).", "r²SCAN single point with electric field gradients on a coarser k-mesh as a check (8 atoms, 1,400 k-points): 2.4 min on 16 vCPUs (Intel Xeon).", "r²SCAN single point (8 atoms, 672 k-points): 45 s on 16 vCPUs (AMD EPYC).", "Together these used 1.9 vCPU-hours."]}}